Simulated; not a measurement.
{"formula": "Sr3Ir2Ga3", "space_group": "Cmcm", "property": "plasma frequency and Fermi velocity", "method": {"name": "r²SCAN", "program": "The DFT code and BoltzTraP2 26.3.1", "known_error": "In our tests on 28 metals, its plasma frequencies missed the measured ones by 13% in the median and were mostly too high, most of all in the magnets Fe and FeSn, at 1.7 and 2.6 times the measured."}, "notes": ["BoltzTraP2 interpolated the bands from 714 irreducible k-points. The sums over the Fermi surface are at 300 K, without spin–orbit coupling. The plasma frequency is Drude's, unscreened. All electrons are taken to have one mean free path λ, which isn't calculated. Correlations that make electrons heavier are left out."], "caution": "The crystal's structure or ground state is in some doubt; see the notes after the results.", "structure": {"cell": {"a": 4.325, "b": 11.637, "c": 15.489}, "sites": [["Sr", "4c", 0, 0.1355, 0.25], ["Sr", "8f", 0, 0.4347, 0.1046], ["Ir", "8f", 0, 0.2763, 0.6079], ["Ga", "4c", 0, 0.8294, 0.25], ["Ga", "8f", 0, 0.167, 0.0377]], "relaxed_in": "r²SCAN", "starting_structure": "a calculated one from the Open Quantum Materials Database"}, "values": {"plasma_frequency_eV": 2.66, "rms_fermi_velocity_1e5_m_per_s": 3.23, "resistivity_times_mean_free_path_1e-16_ohm_m2": 26.4, "lowest_plasma_frequency_eV": 1.45, "highest_plasma_frequency_eV": 3.24, "resistivity_times_mean_free_path_along_best_axis_1e-16_ohm_m2": 18.0, "resistivity_times_mean_free_path_along_worst_axis_1e-16_ohm_m2": 74.6}, "ground_state": {"method": "r²SCAN", "program": "dft", "energy_above_hull_meV_per_atom": 21, "magnetic_order": "none"}, "notes_on_the_results": {"notes": ["The plasma frequency is 3.24 eV along a, 2.93 along c and 1.45 along b, with a root mean square of 2.66. On their own k-mesh, these sums have 0.63 states per eV and atom at the Fermi level.", "The resistivity times λ is 18.0 × 10⁻¹⁶ Ω m² along a, 22.4 along c and 74.6 along b, with a harmonic mean of 26.4.", "The remaining notes are on the crystal's structure and ground state.", "The crystal lies 21 meV per atom above another structure of this formula, one from Alexandria in space group Pnma."]}, "run_times": {"this_property": ["r²SCAN single point with band energies, 7 runs (16 atoms, 180 k-points): from 22 s (bands at 50 k-points) to 92 s (bands at 320 k-points) on 16 vCPUs, summing to 5.5 min.", "BoltzTraP2, band interpolation and Boltzmann transport, 4 runs (16 atoms, 10 bands): from 3 s (50 irreducible k-points) to 7 s (714 irreducible k-points) on 4 vCPUs (AMD EPYC), summing to 17 s.", "Together these used 90 vCPU-minutes."]}}